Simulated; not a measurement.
{"formula": "Na2PdBr5", "space_group": "Cmcm", "property": "electric field gradients and quadrupole couplings", "method": {"name": "r²SCAN+rVV10", "program": "dft", "known_error": "In our tests on 74 crystals, 83 quadrupole couplings of various elements lay typically 10% from the measured ones, and within 25% four times in five, though small ones can be far off."}, "notes": ["The gradients are for atoms at rest. Vzz is the tensor's principal value of largest size. A coupling is the size of eQVzz/h, for the isotope's tabulated quadrupole moment Q (Stone, IAEA, INDC(NDS)-0833, 2021). A site's number counts its element's sites in the structure's order."], "caution": "Some of these results are doubtful; see the notes after them.", "structure": {"cell": {"a": 5.556, "b": 13.127, "c": 12.703}, "sites": [["Na", "8f", 0, 0.1717, 0.0753], ["Pd", "4c", 0, 0.8128, 0.25], ["Br", "4c", 0, 0.3136, 0.25], ["Br", "8f", 0, 0.0541, 0.6152], ["Br", "8f", 0, 0.3214, 0.6098]], "relaxed_in": "r²SCAN+rVV10", "starting_structure": "a calculated one from the Alexandria database"}, "values": {"sites": {"Na": {"Vzz_1e21_V_per_m2": 0.74, "asymmetry": 0.04, "isotope": "23Na", "quadrupole_coupling_size_MHz": 1.87, "highest_NQR_line_MHz": 0.937}, "Pd": {"Vzz_1e21_V_per_m2": null}, "Br1": {"Vzz_1e21_V_per_m2": 54.1, "asymmetry": 0.05, "Vzz_axis": "along a (towards a neighbouring Pd)", "isotope": "79Br", "quadrupole_coupling_size_MHz": 404, "highest_NQR_line_MHz": 202}, "Br2": {"Vzz_1e21_V_per_m2": 52.2, "asymmetry": 0.17, "Vzz_axis": "towards a neighbouring Pd", "isotope": "79Br", "quadrupole_coupling_size_MHz": 390, "highest_NQR_line_MHz": 196}, "Br3": {"Vzz_1e21_V_per_m2": 39.1, "asymmetry": 0.18, "Vzz_axis": "towards a neighbouring Pd", "isotope": "79Br", "quadrupole_coupling_size_MHz": 292, "highest_NQR_line_MHz": 147}}}, "ground_state": {"method": "r²SCAN+rVV10", "program": "dft", "energy_above_hull_meV_per_atom": 51, "magnetic_order": "none"}, "notes_on_the_results": {"notes": ["In 10²¹ V/m², Vzz comes out as −4.6 (asymmetry 0.03) at Pd. That isn't given as a value, since it's what is left of large parts that cancel, on which our codes have disagreed.", "By Löwdin's projections, Br1's p orbital along the axis of Vzz holds 1.52 electrons, and the two across it 1.95 each on average; Br2's p orbital along the axis of Vzz holds 1.50 electrons, and the two across it 1.95 each on average; Br3's p orbital along the axis of Vzz holds 1.60 electrons, and the two across it 1.94 each on average. These counts move charge from anions to cations, so they compare only between sites with like neighbours, and to about 0.03 electron. In our tests such counts followed large changes of a gradient, but not always those of about 10%.", "At Na, a coarser mesh of k-points may change the gradient by up to a quarter, or by 0.04 × 10²¹ V/m² where it is small.", "The remaining notes are on the crystal's structure and ground state.", "In our runs, under 1% of the halogen-rich crystals that began from a measured structure were metals without moments. So the real crystal may distort, split its valences or take moments, and have a gap, though HSE06 seldom opened one in such a metal's own structure."]}, "run_times": {"this_property": ["r²SCAN+rVV10 single point with electric field gradients, 2 runs (16 atoms): 26 s (192 k-points) and 36 s (432 k-points) on 16 vCPUs (Intel Xeon).", "r²SCAN+rVV10 single point (16 atoms, 192 k-points): 26 s on 16 vCPUs (Intel Xeon).", "Together these used 23 vCPU-minutes."]}}